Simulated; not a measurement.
{"formula": "AgCuCoF6", "space_group": "C2/c", "property": "a calculation that gave no result", "of": {"calculation": "magnetocrystalline anisotropy", "settings": {"functional": "r2SCAN", "self-consistent": false}}, "method": {"name": "magnetocrystalline anisotropy, for the crystal as relaxed in r²SCAN+U (U = 3 eV on Cu and 2.3 eV on Co)", "program": "dft"}, "notes": ["The remaining notes are on the crystal's structure and ground state.", "In our tests on five chlorides and bromides, the gap in r²SCAN with a U was up to 1.5 eV too narrow. We have tested no fluoride, whose gap may be several eV too narrow.", "r²SCAN+U can choose the wrong magnetic order, or give one to a crystal that really has none.", "Where Cu is beyond divalent, the gap and the moments can be false: r²SCAN with a U gave both to LaCuO₃, whose films are paramagnetic metals (Wang et al., arXiv:2504.07369, 2025).", "With a U, an order of the d orbitals can distort a crystal far more than it really does."], "structure": {"cell": {"a": 5.073, "b": 9.063, "c": 10.281, "beta": 90.38}, "sites": [["Ag", "4a", 0, 0, 0], ["Cu", "4e", 0, 0.3297, 0.25], ["Co", "4e", 0, 0.6654, 0.25], ["F", "8f", 0.1442, 0.4843, 0.6513], ["F", "8f", 0.179, 0.188, 0.6534], ["F", "8f", 0.2063, 0.175, 0.1418]], "relaxed_in": "r²SCAN+U (U = 3 eV on Cu and 2.3 eV on Co)", "starting_structure": "a calculated one from the Alexandria database"}, "ground_state": {"method": "r²SCAN+U", "program": "dft", "energy_above_hull_meV_per_atom": 54, "magnetic_order": "antiferromagnetic"}, "notes_on_the_results": {"notes": ["The anisotropy is not settled, since second variation couldn't be solved, and self-consistent runs alone aren't made for an order of so low a symmetry. The finest k-mesh has 75 points, with a smearing of 0.05 eV.", "The remaining notes are on the crystal's structure and ground state.", "The crystal's relaxation began in space group P-31c with 18 atoms in the primitive cell, and didn't keep that symmetry."]}, "run_times": {"this_calculation": ["r²SCAN single point with force-theorem magnetic anisotropy, stopped by an error (18 atoms, 48 k-points, spin-polarised): 2.1 min on 16 vCPUs (AMD EPYC).", "r²SCAN single point, 2 runs (18 atoms, spin-polarised): 75 s (48 k-points) and 94 s (75 k-points) on 16 vCPUs (AMD EPYC).", "pymatgen, Ewald sums of magnetic dipoles: 1 s on 4 vCPUs (AMD EPYC).", "Together these used 79 vCPU-minutes."]}}